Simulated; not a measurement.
{"formula": "Ba6PSe2I3", "space_group": "C2/m", "property": "Bader charges", "method": {"name": "r²SCAN+rVV10, with Bader's analysis of the density", "program": "our DFT code", "known_error": "In our tests on over 100 crystals, our DFT code's and VASP's mean charges of an element differed by 0.01 e in the median, and by about 0.3 e at most, in perchlorates, where our DFT code's match a calculation with all the electrons."}, "notes": ["A Bader charge is not an oxidation state: in a salt it's usually smaller, and in an alloy it also counts how the atoms share the space.", "Our own script averages the atoms' charges, and gives any maximum of the density on a bond between two like atoms of a non-metal or metalloid to those atoms.", "Electrons between the atoms, as in an electride, count as an atom's unless the density has a maximum there.", "The values leave out spin–orbit coupling."], "values": {"mean_charges_e": {"Ba": 1.3, "P": -2.0, "Se": -1.53, "I": -0.9}, "mean_basin_volumes_Å3": {"Ba": 30.1, "P": 43.5, "Se": 42.9, "I": 52.0}}, "structure": {"cell": {"a": 8.179, "b": 14.155, "c": 8.502, "beta": 108.67}, "sites": [["Ba", "4i", 0.253, 0, 0.786], ["Ba", "8j", 0.2329, 0.1623, 0.2122], ["P", "2a", 0, 0, 0], ["Se", "4g", 0, 0.3337, 0], ["I", "2d", 0, 0.5, 0.5], ["I", "4h", 0, 0.1694, 0.5]], "relaxed_in": "r²SCAN+rVV10", "starting_structure": "a calculated one from the Alexandria database"}, "ground_state": {"method": "r²SCAN+rVV10", "program": "our DFT code", "energy_above_hull_meV_per_atom": 0, "magnetic_order": "none"}, "run_times": {"this_property": ["Our DFT code, r²SCAN+rVV10 single point with Bader charges (12 atoms, 192 k-points): 31 s on 16 vCPUs (Intel Xeon)."]}}